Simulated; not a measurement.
{"formula": "Mg2Sn5", "space_group": "Pmmn", "property": "electric field gradients and quadrupole couplings", "method": {"name": "r²SCAN", "program": "dft", "known_error": "In our tests on 74 crystals, 83 quadrupole couplings of various elements lay typically 10% from the measured ones, and within 25% four times in five, though small ones can be far off."}, "notes": ["The gradients are for atoms at rest. Vzz is the tensor's principal value of largest size. A coupling is the size of eQVzz/h, for the isotope's tabulated quadrupole moment Q (Stone, IAEA, INDC(NDS)-0833, 2021). A site's number counts its element's sites in the structure's order.", "Spin–orbit coupling is left out, which can move the gradients at and beside Sn. In our tests it moved some heavy elements' by next to nothing, and Bi's in Bi₂Se₃ by over half.", "The remaining notes are on the crystal's structure and ground state.", "r²SCAN puts grey tin, the reference for Sn, about 0.1 eV per atom too far below white tin, the metal (against the real difference in Mehl et al., arXiv:2010.07168). So a metal's formation energy can be about 0.1 eV too high for each Sn atom, as our fit to measured intermetallics also finds, with a wide scatter. That changes its energy above the hull only where elemental Sn is a competing phase."], "caution": "Some of these results are doubtful; see the notes after them.", "structure": {"origin_choice": 2, "cell": {"a": 4.345, "b": 4.395, "c": 18.826}, "sites": [["Mg", "2a", 0.25, 0.25, 0.144], ["Mg", "2b", 0.25, 0.75, 0.291], ["Sn", "2a", 0.25, 0.25, 0.4276], ["Sn", "2a", 0.25, 0.25, 0.588], ["Sn", "2a", 0.25, 0.25, 0.8504], ["Sn", "2b", 0.25, 0.75, 0.7352], ["Sn", "2b", 0.25, 0.75, 1.0236]], "relaxed_in": "r²SCAN", "starting_structure": "a calculated one from the Open Quantum Materials Database"}, "values": {"sites": {"Mg1": {"Vzz_1e21_V_per_m2": 0.34, "asymmetry": 0.68, "Vzz_axis": "along c", "isotope": "25Mg", "quadrupole_coupling_size_MHz": 1.66, "highest_NQR_line_MHz": 0.463}, "Mg2": {"Vzz_1e21_V_per_m2": -0.16, "asymmetry": 0.97, "isotope": "25Mg", "quadrupole_coupling_size_MHz": 0.757, "highest_NQR_line_MHz": 0.201}, "Sn1": {"Vzz_1e21_V_per_m2": null}, "Sn2": {"Vzz_1e21_V_per_m2": null}, "Sn3": {"Vzz_1e21_V_per_m2": 8.84, "asymmetry": 0.01}, "Sn4": {"Vzz_1e21_V_per_m2": -11.6, "asymmetry": 0.96}, "Sn5": {"Vzz_1e21_V_per_m2": -7.57, "asymmetry": 0.15}}}, "ground_state": {"method": "r²SCAN", "program": "dft", "energy_above_hull_meV_per_atom": 155, "magnetic_order": "none"}, "notes_on_the_results": {"notes": ["In 10²¹ V/m², Vzz comes out as +2.76 (asymmetry 0.04) at Sn1 and +4.65 (asymmetry 0.80) at Sn2. That isn't given as a value, since it changes much with the k-points.", "At Mg2, a coarser mesh of k-points changes the gradient by 7%.", "At Sn3, Sn4 and Sn5, a coarser mesh of k-points may change the gradient by up to a quarter, or by 0.04 × 10²¹ V/m² where it is small.", "Where the asymmetry is near 1, Vzz's sign and axis say little.", "The remaining notes are on the crystal's structure and ground state.", "The crystal's relaxation moved far from the starting structure.", "Another structure of this formula, one from Alexandria in space group P4/mbm, lies 32 meV per atom below the crystal."]}, "run_times": {"this_property": ["r²SCAN single point with electric field gradients, 2 runs (14 atoms): 22 s (252 k-points) and 36 s (576 k-points) on 16 vCPUs (Intel Xeon)."]}}